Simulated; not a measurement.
{"material": "amorphous Sc₀.₇Al₀.₃O₁.₂₉N₀.₁₄ on GaN", "family": "amorphous insulators on GaN and silicon carbide", "design": {"channel": "GaN", "host": "Sc", "guest": "Al", "share": 0.3, "nitrogen": 0.1}, "what": "one cell of amorphous Sc₀.₇Al₀.₃O₁.₂₉N₀.₁₄", "formula": "Al14Sc33N7O60", "method": "Quenched from the melt with the learned potential PET-MAD, which also gave the vibrations, and relaxed with its cell in r²SCAN (our DFT code). The gap with vibrations is from one snapshot, so its difference from the gap at rest is noisy. A gap is at Γ. It passes over one filled level for every 20 anions, and up to as many empty ones that are spread over fewer than ten atoms. The optical permittivity is from r²SCAN in VASP.", "check_against_measurements": {"summary": "Barriers for holes were compared with 18 photoemission values from three groups, mostly of simple oxides on GaN. A change of insulator within one group's values was 0.63 eV off, against 1.03 eV for predicting no change, but among the metal oxides alone it was hardly better than predicting no change. Barriers for electrons failed the same check (1.6 eV off, no better than no change), and oxynitrides, the interface's own dipole and the other properties are unchecked.", "properties": {"barrier for holes": {"bar": "missed, with an error in a change of 0.63 eV, where 0.5 was allowed and predicting no change gives 1.03", "least_change_taken_as_resolved": "0.65 eV"}}, "failed": {"barrier for electrons": "an error in a change of 1.63 eV, against a bar of 0.50 and 1.60 for predicting no change"}}, "known_limit": "Against 12 measured cases on GaN and SiC, ten of this method's conduction edges were within about 0.8 eV, as often high as low. MgO's was about 3 eV too low, and that of an oxide of Al and Ti 1.5 eV too high. So a change in the barrier for electrons between insulators was no better than predicting none.", "caveats": ["By our own rule, a cell is partly crystallised if its cations' strongest Bragg peak is over half a perfect crystal's. Glassy ones have 0.15 to 0.4 of it, and some lie between.", "The hybrid's gaps of these glasses can miss those of real films by about 2 eV either way. Silica's is 9.9 eV against a measured 8.9 (Afanas'ev and Stesmans, 2000), and MgO's barriers on GaN are 2.3 eV for holes and 0.1 for electrons, against a measured 1.2 and 2.8 (Supardan and colleagues, 2019)."], "quench_ps": 14.1, "partly_crystallised": false, "gap_ev": {"r2scan": 3.271, "hse06": 4.204, "dielectric_dependent_pbe0": 4.988, "dielectric_dependent_pbe0_with_vibrations": 4.995}, "cations": {"Al": {"anions_around": 4.214, "median_bond_angstrom": 1.784}, "Sc": {"anions_around": 5.788, "median_bond_angstrom": 2.129}}, "largest_force_left_ev_angstrom": 0.029, "structure_from_learned_potential": {"lattice_angstrom": [[11.274, 0.0, 0.0], [0.0, 11.274, 0.0], [0.0, 0.0, 11.274]], "sites_fractional": [["Al", 0.255, 0.3827, 0.4908], ["O", 0.4967, 0.2974, 0.5985], ["O", 0.9235, 0.459, 0.4788], ["O", 0.1746, 0.437, 0.8866], ["O", 0.5837, 0.528, 0.5098], ["O", 0.2738, 0.6357, 0.7484], ["Al", 0.5594, 0.7557, 0.307], ["Al", 0.9966, 0.3249, 0.4423], ["O", 0.1371, 0.0529, 0.7475], ["Sc", 0.266, 0.7111, 0.2921], ["O", 0.1517, 0.3772, 0.1027], ["O", 0.8901, 0.8623, 0.4724], ["Sc", 0.633, 0.0289, 0.2439], ["Sc", 0.0035, 0.7517, 0.138], ["Sc", 0.1436, 0.959, 0.2427], ["O", 0.6107, 0.2081, 0.1837], ["O", 0.4971, 0.6274, 0.6951], ["Sc", 0.8482, 0.9777, 0.064], ["O", 0.0023, 0.6288, 0.7576], ["O", 0.1975, 0.1279, 0.2176], ["Sc", 0.3214, 0.697, 0.5832], ["Al", 0.3231, 0.8638, 0.0352], ["O", 0.9977, 0.3034, 0.9041], ["O", 0.2324, 0.8255, 0.1526], ["Al", 0.4802, 0.2512, 0.2791], ["Sc", 0.132, 0.74, 0.8096], ["O", 0.7929, 0.6283, 0.4989], ["N", 0.1291, 0.3975, 0.3842], ["O", 0.8186, 0.0529, 0.2283], ["O", 0.039, 0.83, 0.2998], ["O", 0.2587, 0.8832, 0.3815], ["O", 0.1228, 0.6164, 0.2105], ["Sc", 0.617, 0.2495, 0.753], ["O", 0.3558, 0.3342, 0.3672], ["Sc", 0.9071, 0.0692, 0.389], ["Sc", 0.8685, 0.7307, 0.8801], ["O", 0.6944, 0.8636, 0.6437], ["O", 0.0815, 0.6478, 0.98], ["O", 0.7629, 0.6465, 0.7405], ["Sc", 0.4543, 0.4987, 0.3801], ["Al", 0.8571, 0.292, 0.6518], ["O", 0.9986, 0.8503, 0.8496], ["Sc", 0.5531, 0.9505, 0.7028], ["O", 0.6143, 0.654, 0.1954], ["N", 0.6706, 0.8013, 0.4099], ["O", 0.609, 0.105, 0.6431], ["Sc", 0.2163, 0.3059, 0.2512], ["Al", 0.7391, 0.9124, 0.5048], ["O", 0.8876, 0.6565, 0.2694], ["O", 0.2605, 0.86, 0.8881], ["Al", 0.2935, 0.1381, 0.0932], ["Sc", 0.1252, 0.1336, 0.5913], ["Sc", 0.2072, 0.5454, 0.0675], ["Sc", 0.4881, 0.5753, 0.0782], ["O", 0.9015, 0.4223, 0.7249], ["Sc", 0.4487, 0.719, 0.8507], ["N", 0.21, 0.288, 0.6096], ["O", 0.7937, 0.2194, 0.7739], ["Sc", 0.2873, 0.9546, 0.7178], ["Sc", 0.0735, 0.0023, 0.9086], ["Al", 0.4979, 0.4631, 0.6451], ["O", 0.9644, 0.2208, 0.5615], ["Sc", 0.089, 0.848, 0.4752], ["O", 0.9387, 0.2327, 0.3293], ["O", 0.5462, 0.8855, 0.8709], ["O", 0.2013, 0.1638, 0.9701], ["O", 0.3516, 0.5056, 0.5303], ["O", 0.3799, 0.2522, 0.1539], ["O", 0.0732, 0.0278, 0.4406], ["N", 0.4223, 0.8599, 0.6108], ["N", 0.7956, 0.2662, 0.042], ["O", 0.4973, 0.1095, 0.3647], ["O", 0.4167, 0.0716, 0.7885], ["O", 0.4374, 0.7619, 0.0371], ["O", 0.5414, 0.8816, 0.2179], ["O", 0.5778, 0.352, 0.3614], ["Sc", 0.892, 0.5698, 0.636], ["O", 0.3586, 0.5655, 0.9509], ["Sc", 0.7581, 0.5487, 0.1348], ["Sc", 0.6229, 0.8135, 0.0491], ["Sc", 0.6086, 0.1987, 0.4939], ["O", 0.3544, 0.5517, 0.2042], ["O", 0.8468, 0.5524, 0.9598], ["Sc", 0.6846, 0.5225, 0.8722], ["Sc", 0.8019, 0.2551, 0.2118], ["O", 0.3749, 0.0119, 0.0558], ["O", 0.7872, 0.4303, 0.2612], ["O", 0.3924, 0.3985, 0.7579], ["O", 0.0334, 0.941, 0.0908], ["O", 0.161, 0.6684, 0.4461], ["O", 0.4308, 0.6925, 0.3779], ["O", 0.6263, 0.4247, 0.741], ["Al", 0.3, 0.4994, 0.8213], ["Sc", 0.9912, 0.4859, 0.8722], ["O", 0.5688, 0.2153, 0.9224], ["O", 0.3012, 0.0696, 0.5715], ["Sc", 0.0435, 0.5603, 0.3585], ["N", 0.8185, 0.7951, 0.0461], ["Al", 0.1375, 0.3032, 0.9645], ["O", 0.915, 0.069, 0.9258], ["Sc", 0.6429, 0.691, 0.5963], ["Al", 0.8695, 0.2165, 0.9126], ["Sc", 0.7328, 0.4503, 0.4323], ["Al", 0.82, 0.7375, 0.3867], ["N", 0.6184, 0.4541, 0.0435], ["O", 0.1772, 0.8189, 0.6383], ["O", 0.6573, 0.9947, 0.0553], ["O", 0.7331, 0.0574, 0.444], ["Al", 0.6353, 0.2932, 0.0426], ["Sc", 0.3553, 0.2299, 0.6877], ["O", 0.7427, 0.3096, 0.5446], ["Sc", 0.5134, 0.0483, 0.9472], ["Sc", 0.3882, 0.9716, 0.4607], ["O", 0.5993, 0.6635, 0.9327]]}, "structure_after_r2scan": {"lattice_angstrom": [[11.392, -0.079, -0.09], [-0.079, 11.265, -0.009], [-0.09, -0.009, 11.126]], "sites_fractional": [["Al", 0.258, 0.3839, 0.4913], ["O", 0.4984, 0.3014, 0.5956], ["O", 0.9267, 0.4584, 0.4784], ["O", 0.1738, 0.4335, 0.8817], ["O", 0.5842, 0.5305, 0.5076], ["O", 0.2748, 0.6324, 0.746], ["Al", 0.5585, 0.7553, 0.31], ["Al", 0.0003, 0.3271, 0.4411], ["O", 0.1357, 0.0492, 0.7477], ["Sc", 0.2647, 0.714, 0.2923], ["O", 0.152, 0.3764, 0.1011], ["O", 0.8902, 0.8627, 0.4729], ["Sc", 0.6327, 0.0306, 0.243], ["Sc", 0.0051, 0.752, 0.1379], ["Sc", 0.1409, 0.9606, 0.2469], ["O", 0.6089, 0.209, 0.181], ["O", 0.4984, 0.6304, 0.6943], ["Sc", 0.8456, 0.9788, 0.0668], ["O", 0.003, 0.627, 0.7559], ["O", 0.2008, 0.1272, 0.2193], ["Sc", 0.3221, 0.6969, 0.58], ["Al", 0.326, 0.8619, 0.038], ["O", 0.9961, 0.3016, 0.9059], ["O", 0.2286, 0.8277, 0.1506], ["Al", 0.48, 0.2519, 0.2758], ["Sc", 0.1348, 0.7364, 0.8091], ["O", 0.7926, 0.6258, 0.497], ["N", 0.1322, 0.4003, 0.3845], ["O", 0.8165, 0.0549, 0.2327], ["O", 0.0448, 0.8211, 0.3022], ["O", 0.2576, 0.8846, 0.383], ["O", 0.1238, 0.6159, 0.2105], ["Sc", 0.6214, 0.2539, 0.749], ["O", 0.3569, 0.334, 0.3676], ["Sc", 0.9057, 0.0753, 0.3951], ["Sc", 0.8706, 0.731, 0.8795], ["O", 0.6939, 0.8666, 0.6481], ["O", 0.0823, 0.6428, 0.9788], ["O", 0.7648, 0.6482, 0.7405], ["Sc", 0.454, 0.5, 0.3772], ["Al", 0.8592, 0.2897, 0.6483], ["O", 0.0051, 0.847, 0.8545], ["Sc", 0.5522, 0.9496, 0.7054], ["O", 0.6122, 0.6494, 0.2027], ["N", 0.6718, 0.7995, 0.4141], ["O", 0.5959, 0.1066, 0.6412], ["Sc", 0.2176, 0.3066, 0.2511], ["Al", 0.7413, 0.9128, 0.508], ["O", 0.8859, 0.6583, 0.2676], ["O", 0.2715, 0.8497, 0.8859], ["Al", 0.2929, 0.1369, 0.0931], ["Sc", 0.1276, 0.133, 0.5907], ["Sc", 0.2097, 0.5443, 0.0682], ["Sc", 0.4891, 0.5732, 0.078], ["O", 0.9003, 0.42, 0.7254], ["Sc", 0.441, 0.7187, 0.8516], ["N", 0.2138, 0.2873, 0.61], ["O", 0.7947, 0.2151, 0.7687], ["Sc", 0.286, 0.9539, 0.7197], ["Sc", 0.0687, 0.0041, 0.9102], ["Al", 0.497, 0.466, 0.6438], ["O", 0.9647, 0.2186, 0.5578], ["Sc", 0.0888, 0.8473, 0.4777], ["O", 0.9427, 0.2352, 0.3258], ["O", 0.5417, 0.8862, 0.8757], ["O", 0.1967, 0.1608, 0.9709], ["O", 0.3556, 0.5061, 0.5306], ["O", 0.3794, 0.2539, 0.1503], ["O", 0.0722, 0.0264, 0.4361], ["N", 0.4197, 0.8619, 0.6116], ["N", 0.7934, 0.2639, 0.0388], ["O", 0.4969, 0.1105, 0.3626], ["O", 0.4135, 0.07, 0.7915], ["O", 0.4366, 0.7592, 0.0438], ["O", 0.5432, 0.8813, 0.2201], ["O", 0.5768, 0.3536, 0.3584], ["Sc", 0.8911, 0.5668, 0.6359], ["O", 0.3567, 0.5641, 0.9507], ["Sc", 0.7589, 0.5543, 0.1364], ["Sc", 0.6197, 0.8154, 0.0474], ["Sc", 0.6071, 0.2002, 0.4909], ["O", 0.3531, 0.5498, 0.205], ["O", 0.8472, 0.555, 0.9604], ["Sc", 0.6829, 0.5286, 0.8722], ["Sc", 0.8026, 0.2563, 0.2106], ["O", 0.3741, 0.0119, 0.0575], ["O", 0.7869, 0.4308, 0.2595], ["O", 0.3955, 0.3991, 0.7579], ["O", 0.0287, 0.9415, 0.096], ["O", 0.1664, 0.6684, 0.4486], ["O", 0.4288, 0.6959, 0.3801], ["O", 0.6277, 0.4287, 0.7385], ["Al", 0.2993, 0.4955, 0.8189], ["Sc", 0.9913, 0.4857, 0.8754], ["O", 0.5701, 0.2164, 0.9172], ["O", 0.2988, 0.0701, 0.571], ["Sc", 0.0467, 0.5625, 0.3595], ["N", 0.815, 0.7957, 0.0446], ["Al", 0.1371, 0.3012, 0.9618], ["O", 0.9113, 0.0667, 0.9245], ["Sc", 0.6453, 0.6907, 0.5972], ["Al", 0.8685, 0.2146, 0.9107], ["Sc", 0.731, 0.4519, 0.4296], ["Al", 0.8186, 0.7375, 0.3865], ["N", 0.6204, 0.4553, 0.041], ["O", 0.1774, 0.8173, 0.6402], ["O", 0.6567, 0.9962, 0.0567], ["O", 0.734, 0.059, 0.4502], ["Al", 0.6361, 0.2945, 0.04], ["Sc", 0.3612, 0.228, 0.6856], ["O", 0.7435, 0.3097, 0.5424], ["Sc", 0.511, 0.0513, 0.9491], ["Sc", 0.3878, 0.9733, 0.4615], ["O", 0.5927, 0.6636, 0.9342]]}, "run_times": ["r²SCAN and HSE06 on the channel's crystal in our DFT code (4 atoms): 11 s on 16 vCPUs (Intel Xeon).", "melt, quench and vibrations of the glass with PET-MAD, 6 runs (114 atoms): 1,691 to 1,789 s each on 4 vCPUs (AMD EPYC).", "r²SCAN relaxation of the glass in our DFT code, 6 runs (114 atoms): 129 to 417 s each on 16 vCPUs (AMD EPYC, Intel Xeon).", "levels of the glass in our DFT code, once with HSE06 and twice with dielectric-dependent PBE0, 6 runs (114 atoms): 328 to 854 s each on 16 vCPUs (Intel Xeon).", "melt and quench of the insulator on the channel with PET-MAD, 10 runs (298 atoms): 1,222 to 1,636 s each on 16 vCPUs (AMD EPYC).", "r²SCAN relaxation of the stack in our DFT code, 10 runs (388 atoms): 391 to 785 s each on 16 vCPUs (AMD EPYC, Intel Xeon)."]}